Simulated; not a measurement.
{"formula": "V6CoSn", "space_group": "Pm-3", "property": "plasma frequency and Fermi velocity", "method": {"name": "r²SCAN", "program": "The DFT code and BoltzTraP2 26.3.1", "known_error": "In our tests on 28 metals, its plasma frequencies missed the measured ones by 13% in the median and were mostly too high, most of all in the magnets Fe and FeSn, at 1.7 and 2.6 times the measured."}, "notes": ["BoltzTraP2 interpolated the bands from 2834 irreducible k-points. The sums over the Fermi surface are at 300 K, without spin–orbit coupling, averaged over magnetic domains. The plasma frequency is Drude's, unscreened. All electrons are taken to have one mean free path λ, which isn't calculated. Correlations that make electrons heavier are left out.", "These are the figures of the magnetic order that is given, and can change much with that order.", "The remaining notes are on the crystal's structure and ground state.", "r²SCAN puts the magnetic metals Cr, Fe and Co too low in energy beside many of their compounds, so one that has been made can seem unstable, most of all where that element is among its competing phases.", "r²SCAN can give a metal moments that are too large, or that the real one lacks, and can choose the wrong order."], "caution": "The crystal's structure or ground state is in some doubt; see the notes after the results.", "structure": {"cell": {"a": 4.796}, "sites": [["V", "6f", 0.2343, 0, 0.5], ["Co", "1a", 0, 0, 0], ["Sn", "1b", 0.5, 0.5, 0.5]], "relaxed_in": "r²SCAN", "starting_structure": "a calculated one from the Open Quantum Materials Database"}, "values": {"plasma_frequency_eV": 2.18, "rms_fermi_velocity_1e5_m_per_s": 1.48, "resistivity_times_mean_free_path_1e-16_ohm_m2": 17.9}, "ground_state": {"method": "r²SCAN", "program": "dft", "energy_above_hull_meV_per_atom": 110, "magnetic_order": "antiferromagnetic"}, "notes_on_the_results": {"notes": ["On their own k-mesh, these sums have 1.14 states per eV and atom at the Fermi level.", "The remaining notes are on the crystal's structure and ground state.", "In its magnetic order, a distortion strains the crystal by up to 0.5% and shifts atoms by up to 0.01 Å, which is averaged out in the structure that is given."]}, "run_times": {"this_property": ["r²SCAN single point with band energies, 17 runs (16 atoms, 432 k-points, spin-polarised): from 48 s (bands at 69 k-points) to 3.5 min (bands at 320 k-points) on 16 vCPUs, summing to 28 min.", "BoltzTraP2, band interpolation and Boltzmann transport, 5 runs (16 atoms, 24 bands): from 6 s (69 irreducible k-points) to 56 s (2,834 irreducible k-points) on 4 vCPUs (Intel Xeon), summing to 88 s.", "Together these used 7.4 vCPU-hours."]}}